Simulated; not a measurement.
{"material": "amorphous Ge₁₀Sb₅Se₆₆Te₁₉", "family": "selector and phase-change alloys", "design": {"base": "Se", "second": "Te", "second_percent": 19, "third": "Sb", "third_percent": 5, "fourth": "Ge", "fourth_percent": 10}, "nominal_atomic_percent": {"Ge": 10.0, "Sb": 5.0, "Se": 66.0, "Te": 19.0}, "method": "One cell of this glass, which learned potentials quenched from the melt and DFT then relaxed. One cell's values scatter about the glass's. The melts were cooled under a load, which was chosen to bring six trial glasses near their measured densities. So fast a quench leaves more disorder than a real glass has, and the composition may really crystallise or unmix. The cells were relaxed in r²SCAN+rVV10 at one k-point, without spin, first by VASP and then more tightly by our DFT code, which moved this cell's atoms by up to 0.05 Å. The density, the neighbours, the spectrum and HSE06's levels are our DFT code's, of the cells as it left them. The moduli, the formation energy and any dielectric constant are VASP's, of the cells as VASP had left them. A cell counts as relaxed if no force is over 0.15 eV/Å. A learned potential proposes how the ions follow a strain or a field, and directions in which it slides are pinned. That can leave one cell's modulus a fifth too high. The moduli are Voigt's averages, an upper bound. Neighbours are counted within 0.4 Å of the sum of their covalent radii but not across four-membered rings, and their means are over the atoms. The mean bond length averages each kind of bond's median. The formation energy is from the elements' crystals and molecules, whose runs had their own cutoff and k-meshes, with no correction. The electrons' responses are plain r²SCAN's. The spectrum is our DFT code's, of independent electrons on a 2×2×2 mesh, with the empty bands raised by HSE06's shift. Tauc's line is fitted where α is 100,000 to 400,000 per cm. The index is at 1550 nm, from that spectrum alone. The index leaves out the defects' absorption, below the Tauc gap or under 0.25 eV in r²SCAN. From that cut up to the foot of the range of Tauc's fit, or to 0.2 eV above the cut if that is higher, ε₂ is capped by a curve of Tauc's form, (1 − cut/E)², which is scaled to meet the spectrum there, so that ε₂ falls to zero with no step. That shape is a choice. The cut, and the share of ε₂ that the cap keeps, are the whole glass's. A nearly gapless cell's index can be a fifth from the others'. In plain r²SCAN this cell's gap is 0.26 eV at Γ, but 0.02 eV on the spectrum's mesh, so a gap at Γ overstates its band gap.", "check_against_measurements": {"summary": "Against measurements on chalcogenide films and glasses, this method's mean error, and its root-mean-square error in a change, were: density 3% low and 4% (32 cases, and 1 with no value); Young's modulus 14% low and 20% (32 cases); index 7% high and 11% (18 cases); dielectric constant κ 4% high and 24% (8 cases, and 2 with no value); Tauc gap 22% low and 29% (27 cases). Over amorphous materials of all sorts, they were 1% high and 2% for 50 bond lengths, and 1% high and 13% for 53 coordination numbers. Between like materials the Tauc gap did no better than predicting no change. There were too few cases to judge dielectric constant κ. No formation energy or thermal conductivity was compared. The check didn't have the cap on the spectrum, or our DFT code's relaxation, spectra and levels, so the errors with those are untested.", "properties": {"density": {"bar": "met", "least_change_taken_as_resolved": "10%"}, "Young's modulus": {"bar": "missed, with an error in a change of 20%, against a bar of 13% and 44% for predicting no change", "least_change_taken_as_resolved": "22%"}, "refractive index": {"bar": "missed, with an error in a change of 11%, against a bar of 3.5% and 22% for predicting no change", "least_change_taken_as_resolved": "13%"}, "mean bond length": {"bar": "missed, with an error in a change of 2.7% among films, against a bar of 2% and 22% for predicting no change", "least_change_taken_as_resolved": "4%"}, "mean coordination number": {"bar": "missed, with an error in a change of 13% (15% among films), against a bar of 10% and 69% for predicting no change", "least_change_taken_as_resolved": "17%"}}, "failed": {"Tauc gap, between like materials": "an error in a change of 29%, against a bar of 9% and 24% for predicting no change"}}, "atoms_in_the_cell": {"Ge": 10, "Sb": 4, "Se": 65, "Te": 19}, "density_g_per_cm3": 4.769, "youngs_modulus_gpa": null, "mean_coordination": 2.367, "mean_bond_length_angstrom": 2.505, "formation_energy_ev_per_atom": -0.02, "refractive_index": 3.151, "tauc_gap_ev": 1.023, "bulk_modulus_gpa": null, "shear_modulus_gpa": null, "hse06_gap_between_levels_at_gamma_ev": 0.389, "failures": ["It gave no response to a field. As VASP had left it, its gap in r²SCAN is under 0.25 eV, which is too narrow for a finite field."], "structure_from_the_learned_potential": {"cubic_cell_side_angstrom": 14.546, "positions_angstrom": {"Ge": [[11.357, 0.656, 11.329], [9.622, 4.34, 4.541], [14.251, 9.573, 8.073], [2.791, 3.648, 8.962], [8.217, 2.035, 12.419], [1.183, 5.082, 11.224], [1.703, 1.333, 4.719], [13.189, 11.266, 1.053], [1.047, 8.744, 1.826], [11.005, 7.886, 8.034]], "Sb": [[12.144, 3.816, 12.572], [12.924, 5.479, 6.764], [10.612, 1.055, 7.434], [3.333, 7.092, 8.339]], "Se": [[12.342, 4.768, 0.444], [2.221, 10.833, 1.67], [8.02, 5.361, 5.945], [3.95, 13.794, 1.12], [1.21, 10.992, 9.349], [5.248, 7.447, 5.231], [9.062, 0.04, 11.45], [14.311, 10.819, 6.023], [7.339, 1.383, 0.035], [0.002, 2.849, 4.025], [6.454, 10.653, 7.646], [6.368, 6.606, 13.805], [4.573, 14.107, 13.468], [4.384, 12.079, 12.143], [3.359, 4.673, 6.94], [9.788, 13.287, 8.718], [5.732, 1.446, 9.583], [0.442, 7.322, 11.595], [13.525, 12.775, 7.013], [8.7, 8.412, 7.687], [6.808, 5.433, 1.207], [13.371, 8.921, 0.952], [11.505, 5.79, 8.965], [9.479, 7.67, 11.036], [6.33, 3.0, 11.282], [3.515, 5.016, 10.836], [2.328, 2.064, 1.1], [8.198, 13.801, 0.225], [9.196, 8.691, 0.855], [8.897, 2.667, 8.554], [5.758, 8.853, 14.286], [5.014, 12.414, 8.2], [11.34, 12.04, 14.333], [8.39, 2.592, 3.47], [6.007, 6.597, 8.715], [13.989, 6.361, 3.544], [0.762, 1.41, 6.925], [0.776, 12.156, 0.322], [0.44, 7.399, 7.767], [9.851, 14.155, 2.043], [12.049, 9.789, 9.008], [5.378, 13.824, 6.375], [6.688, 11.726, 11.913], [0.6, 3.972, 13.226], [14.438, 13.57, 11.876], [0.995, 13.823, 7.832], [2.209, 7.016, 0.73], [12.411, 13.183, 10.6], [4.062, 1.689, 4.451], [9.402, 4.08, 12.397], [3.632, 8.761, 6.323], [10.102, 1.879, 1.947], [1.261, 13.807, 3.686], [3.403, 1.376, 9.552], [12.152, 1.368, 13.442], [0.437, 3.8, 9.366], [12.69, 11.98, 3.254], [11.662, 7.524, 5.77], [1.017, 8.022, 4.105], [11.815, 2.307, 9.781], [11.483, 3.375, 5.608], [8.276, 11.469, 3.802], [10.294, 6.081, 3.068], [9.268, 14.465, 5.354], [7.765, 10.12, 14.004]], "Te": [[6.095, 12.774, 2.45], [5.275, 8.463, 2.883], [4.291, 12.364, 4.535], [8.038, 9.043, 3.321], [0.803, 11.211, 11.933], [9.758, 5.023, 0.758], [4.379, 4.082, 3.686], [4.528, 3.687, 0.963], [3.748, 9.512, 10.191], [13.351, 14.442, 3.112], [2.55, 8.098, 12.81], [10.828, 8.027, 13.1], [10.106, 12.288, 6.38], [7.006, 3.242, 6.965], [2.184, 1.885, 13.139], [6.099, 8.051, 10.74], [0.791, 4.533, 2.252], [11.348, 10.686, 12.187], [8.065, 10.047, 9.63]]}}, "structure_relaxed_by_dft": {"cubic_cell_side_angstrom": 14.509, "positions_angstrom": {"Ge": [[11.33, 0.636, 11.237], [9.621, 4.344, 4.41], [14.325, 9.471, 8.066], [2.737, 3.55, 9.053], [8.189, 2.023, 12.291], [1.147, 5.091, 11.255], [1.796, 1.274, 4.723], [13.13, 11.232, 1.072], [0.981, 8.698, 1.858], [11.119, 7.798, 8.0]], "Sb": [[12.063, 3.872, 12.317], [12.961, 5.364, 6.691], [10.55, 1.095, 7.32], [3.314, 6.963, 8.327]], "Se": [[12.233, 5.057, 0.16], [2.208, 10.754, 1.658], [8.009, 5.351, 5.799], [4.054, 13.633, 1.232], [1.304, 10.872, 9.395], [5.027, 7.416, 5.113], [9.04, 14.506, 11.379], [14.375, 10.712, 6.005], [7.319, 1.446, 14.491], [0.073, 2.798, 4.108], [6.423, 10.447, 7.669], [6.435, 6.722, 13.767], [4.521, 14.008, 13.501], [4.338, 11.96, 12.257], [3.278, 4.497, 6.986], [9.626, 13.172, 8.443], [5.631, 1.422, 9.516], [0.35, 7.313, 11.655], [13.607, 12.653, 7.06], [8.804, 8.295, 7.645], [6.753, 5.542, 1.236], [13.288, 8.879, 0.969], [11.524, 5.686, 8.914], [9.597, 7.454, 11.07], [6.378, 3.029, 11.073], [3.479, 4.991, 10.888], [2.376, 2.067, 1.213], [8.121, 13.823, 0.3], [8.995, 9.081, 1.314], [8.699, 2.591, 8.342], [5.695, 8.972, 14.207], [5.074, 12.216, 8.336], [11.35, 12.011, 14.209], [8.476, 2.559, 3.324], [6.036, 6.464, 8.654], [13.861, 6.276, 3.476], [0.833, 1.369, 6.928], [0.756, 12.128, 0.359], [0.45, 7.252, 7.888], [10.169, 14.244, 1.708], [12.104, 9.736, 8.953], [5.513, 13.817, 6.681], [6.64, 11.646, 11.829], [0.534, 4.008, 13.275], [14.442, 13.581, 11.796], [1.069, 13.738, 7.835], [2.193, 6.966, 0.764], [12.434, 13.125, 10.561], [4.133, 1.661, 4.369], [9.347, 4.095, 12.236], [3.589, 8.762, 6.381], [10.172, 2.014, 1.673], [1.286, 13.703, 3.739], [3.306, 1.309, 9.733], [12.16, 1.469, 13.295], [0.386, 3.703, 9.472], [12.639, 11.918, 3.278], [11.715, 7.443, 5.738], [0.939, 7.913, 4.116], [11.76, 2.25, 9.646], [11.466, 3.348, 5.506], [7.99, 11.613, 4.273], [10.273, 6.133, 2.987], [9.413, 14.494, 5.037], [7.532, 10.424, 13.866]], "Te": [[6.242, 13.218, 2.748], [5.064, 8.486, 2.829], [4.249, 12.698, 4.727], [7.799, 9.137, 3.456], [0.825, 11.205, 12.01], [9.669, 5.144, 0.667], [4.325, 4.123, 3.751], [4.534, 3.774, 1.004], [3.781, 9.421, 10.141], [13.331, 14.38, 3.199], [2.442, 8.048, 12.882], [10.74, 8.018, 13.175], [10.066, 12.282, 6.108], [6.952, 3.178, 6.612], [2.021, 1.877, 13.235], [6.143, 7.938, 10.647], [0.69, 4.404, 2.209], [11.404, 10.545, 12.136], [8.176, 9.874, 9.549]]}}, "structure_as_vasp_had_left_it": {"cubic_cell_side_angstrom": 14.514, "positions_angstrom": {"Ge": [[11.332, 0.631, 11.246], [9.628, 4.344, 4.417], [14.333, 9.474, 8.059], [2.746, 3.547, 9.055], [8.191, 2.024, 12.3], [1.146, 5.091, 11.255], [1.806, 1.276, 4.727], [13.125, 11.244, 1.073], [0.978, 8.707, 1.856], [11.121, 7.8, 8.01]], "Sb": [[12.073, 3.869, 12.324], [12.978, 5.369, 6.698], [10.561, 1.1, 7.323], [3.323, 6.96, 8.332]], "Se": [[12.243, 5.046, 0.173], [2.208, 10.764, 1.645], [8.013, 5.355, 5.805], [4.04, 13.659, 1.216], [1.308, 10.873, 9.39], [5.033, 7.415, 5.109], [9.039, 14.507, 11.39], [14.373, 10.719, 5.997], [7.321, 1.452, 14.505], [0.083, 2.81, 4.118], [6.441, 10.462, 7.665], [6.446, 6.722, 13.765], [4.529, 14.021, 13.495], [4.348, 11.965, 12.256], [3.288, 4.493, 6.984], [9.623, 13.181, 8.446], [5.64, 1.404, 9.526], [0.345, 7.315, 11.649], [13.607, 12.656, 7.061], [8.804, 8.298, 7.656], [6.754, 5.54, 1.228], [13.28, 8.887, 0.982], [11.537, 5.689, 8.926], [9.599, 7.458, 11.075], [6.381, 3.025, 11.073], [3.483, 4.994, 10.891], [2.369, 2.074, 1.215], [8.107, 13.83, 0.307], [8.994, 9.084, 1.307], [8.718, 2.604, 8.359], [5.698, 8.972, 14.209], [5.055, 12.206, 8.33], [11.343, 12.018, 14.212], [8.476, 2.56, 3.33], [6.047, 6.462, 8.667], [13.875, 6.286, 3.49], [0.838, 1.367, 6.934], [0.751, 12.137, 0.349], [0.461, 7.253, 7.872], [10.158, 14.237, 1.721], [12.115, 9.737, 8.961], [5.465, 13.817, 6.677], [6.651, 11.655, 11.837], [0.534, 4.007, 13.279], [14.446, 13.587, 11.787], [1.068, 13.737, 7.835], [2.188, 6.972, 0.759], [12.432, 13.122, 10.562], [4.146, 1.659, 4.367], [9.352, 4.097, 12.248], [3.6, 8.761, 6.381], [10.175, 2.0, 1.684], [1.285, 13.712, 3.737], [3.314, 1.304, 9.741], [12.164, 1.462, 13.306], [0.392, 3.696, 9.47], [12.642, 11.94, 3.279], [11.718, 7.445, 5.744], [0.948, 7.927, 4.119], [11.773, 2.247, 9.654], [11.477, 3.347, 5.509], [7.983, 11.626, 4.262], [10.279, 6.135, 2.992], [9.412, 14.507, 5.041], [7.544, 10.415, 13.884]], "Te": [[6.223, 13.217, 2.744], [5.056, 8.477, 2.82], [4.221, 12.681, 4.718], [7.793, 9.147, 3.45], [0.826, 11.211, 12.013], [9.675, 5.136, 0.67], [4.337, 4.124, 3.751], [4.534, 3.779, 0.997], [3.776, 9.425, 10.14], [13.335, 14.406, 3.193], [2.439, 8.058, 12.874], [10.747, 8.011, 13.183], [10.063, 12.29, 6.111], [6.959, 3.183, 6.637], [2.027, 1.874, 13.237], [6.151, 7.945, 10.656], [0.699, 4.413, 2.212], [11.408, 10.546, 12.14], [8.177, 9.884, 9.563]]}}, "notes_on_the_results": {"why_null": "Values of youngs_modulus_gpa, bulk_modulus_gpa and shear_modulus_gpa that aren't known to be sound are left out."}, "run_times": ["melt and quench on a learned NEP in LAMMPS, and an anneal on PET-MAD-S 1.6, 6 runs (98 to 102 atoms): 767 to 1,001 s each on 4 vCPUs (AMD EPYC).", "r²SCAN+rVV10 relaxation in our DFT code, 6 runs (98 to 102 atoms): 100 to 250 s each on 8 vCPUs (AMD EPYC).", "r²SCAN optical spectrum and HSE06 levels in our DFT code, 6 runs (98 to 102 atoms): 120 to 293 s each on 16 vCPUs (AMD EPYC, Intel Xeon)."]}